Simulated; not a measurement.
{"material": "amorphous Ga₆₁Si₂₄In₈Zn₇ oxide", "family": "amorphous oxide semiconductors", "design": {"base": "Ga", "second": "Zn", "second_percent": 7, "third": "In", "third_percent": 8, "fourth": "Si", "fourth_percent": 24}, "nominal_atomic_percent": {"Ga": 23.6, "In": 3.09, "O": 61.32, "Si": 9.28, "Zn": 2.71}, "method": "One cell of this glass, which learned potentials quenched from the melt and DFT then relaxed. One cell's values scatter about the glass's. Springs kept the hot anions from pairing. So fast a quench leaves more disorder than a real glass has, and the composition may really crystallise or unmix. VASP then calculated the cells in r²SCAN+rVV10 at one k-point, without spin. A cell counts as relaxed if no force is over 0.15 eV/Å. A learned potential proposes how the ions follow a strain or a field, and directions in which it slides are pinned. That can leave one cell's modulus a fifth too high. The moduli are Voigt's averages, an upper bound. Neighbours are counted within 1.32 times the cation's usual distance to its three nearest anions, and their means are over the cations. The mean bond length averages each kind of bond's median. The formation energy is from the elements' crystals and molecules, whose runs had their own cutoff and k-meshes, with no correction. The electrons' responses are plain r²SCAN's. The spectrum is of independent electrons on a finer mesh, with the empty bands raised by HSE06's shift. Tauc's line is fitted where α is 30,000 to 200,000 per cm, and no gap is given where it ends well below the cells' lowest transitions. The index is at 633 nm, from ε∞ in a finite field, with that spectrum's dispersion.", "check_against_measurements": {"summary": "Against measurements on dense films and bulk glasses of oxides and oxynitrides, this method's mean error, and its root-mean-square error in a change, were: density 1% low and 5% (45 cases); Young's modulus 18% low and 21% (29 cases); index 1% high and 3% (34 cases); dielectric constant κ 3% low and 37% (76 cases); Tauc gap 13% low and 23% (31 cases, and 1 with no value). Over amorphous materials of all sorts, they were 1% high and 2% for 50 bond lengths, and 1% high and 13% for 53 coordination numbers. No formation energy or thermal conductivity was compared.", "properties": {"density": {"bar": "met", "least_change_taken_as_resolved": "12%"}, "Young's modulus": {"bar": "missed, with an error in a change of 21% (23% among films), against a bar of 11% and 64% for predicting no change", "least_change_taken_as_resolved": "26%"}, "refractive index": {"bar": "missed, with an error in a change of 4.1% among films, against a bar of 3.5% and 19% for predicting no change", "least_change_taken_as_resolved": "7%"}, "dielectric constant κ": {"bar": "missed, with an error in a change of 37% (45% among films), against a bar of 15% and 90% for predicting no change", "least_change_taken_as_resolved": "57%"}, "mean bond length": {"bar": "missed, with an error in a change of 2.7% among films, against a bar of 2% and 22% for predicting no change", "least_change_taken_as_resolved": "4%"}, "mean coordination number": {"bar": "missed, with an error in a change of 13% (15% among films), against a bar of 10% and 69% for predicting no change", "least_change_taken_as_resolved": "17%"}}}, "atoms_in_the_cell": {"Ga": 23, "In": 3, "O": 60, "Si": 9, "Zn": 3}, "density_g_per_cm3": 4.561, "youngs_modulus_gpa": 99.938, "mean_coordination": 4.474, "mean_bond_length_angstrom": 1.869, "formation_energy_ev_per_atom": -2.219, "bulk_modulus_gpa": 77.502, "shear_modulus_gpa": 38.884, "failures": [], "structure_from_the_learned_potential": {"cubic_cell_side_angstrom": 10.744, "positions_angstrom": {"Ga": [[4.92, 2.442, 6.097], [5.034, 1.645, 3.479], [2.953, 5.313, 6.736], [8.697, 7.499, 1.241], [1.593, 0.97, 3.914], [3.158, 10.354, 1.946], [5.825, 4.45, 8.248], [2.845, 10.695, 6.86], [0.16, 4.698, 8.405], [8.023, 0.828, 4.324], [3.303, 6.896, 1.336], [6.166, 1.475, 9.008], [2.948, 2.835, 8.25], [10.277, 3.455, 4.338], [6.725, 2.193, 1.347], [7.763, 10.344, 0.381], [0.804, 3.796, 0.904], [0.889, 8.599, 2.381], [3.683, 2.396, 0.467], [6.192, 6.024, 10.653], [5.726, 8.573, 2.135], [8.378, 2.533, 7.151], [3.869, 6.922, 4.386]], "In": [[2.939, 4.068, 3.505], [8.673, 4.242, 10.243], [8.171, 10.266, 7.663]], "O": [[7.746, 6.861, 5.356], [2.609, 8.601, 1.529], [0.136, 8.248, 9.052], [3.274, 1.132, 3.17], [6.575, 4.201, 10.031], [2.354, 10.494, 8.572], [2.613, 5.516, 5.011], [1.046, 8.243, 6.596], [8.791, 9.617, 9.739], [9.292, 3.763, 8.311], [3.33, 1.71, 6.808], [7.598, 9.795, 4.327], [3.721, 5.903, 2.783], [2.934, 0.643, 0.356], [9.531, 1.866, 3.459], [4.994, 10.239, 2.137], [8.974, 3.549, 5.677], [6.052, 10.431, 8.293], [1.27, 10.443, 2.613], [0.491, 10.585, 10.32], [8.433, 2.89, 1.13], [9.274, 8.691, 6.927], [5.508, 0.868, 5.174], [7.004, 5.512, 7.307], [5.234, 7.151, 0.99], [5.309, 8.089, 3.844], [4.226, 9.515, 6.58], [8.522, 0.942, 6.111], [8.956, 0.325, 1.516], [6.378, 8.182, 7.212], [4.216, 4.05, 7.338], [1.269, 2.749, 4.275], [10.26, 8.511, 0.884], [1.732, 2.174, 9.496], [10.244, 6.231, 7.501], [10.712, 8.692, 4.189], [4.468, 2.385, 9.475], [2.797, 6.54, 10.393], [5.061, 6.01, 9.172], [6.881, 1.644, 3.104], [1.586, 10.518, 5.455], [10.423, 5.384, 4.62], [8.03, 6.251, 0.07], [0.197, 2.095, 1.123], [9.078, 6.758, 2.833], [1.695, 4.154, 7.634], [10.518, 4.416, 2.381], [0.008, 4.749, 10.282], [4.617, 3.241, 4.454], [2.874, 6.746, 7.802], [7.378, 8.786, 1.295], [4.982, 6.402, 5.841], [2.587, 8.314, 4.402], [8.062, 1.391, 8.682], [0.951, 6.732, 2.457], [4.391, 8.466, 9.085], [6.342, 2.718, 7.392], [6.499, 0.881, 0.053], [2.574, 3.662, 1.322], [5.019, 2.69, 1.688]], "Si": [[9.541, 1.777, 1.791], [1.85, 0.581, 9.84], [10.529, 7.843, 7.524], [3.694, 6.966, 9.137], [1.29, 8.863, 5.137], [5.177, 9.118, 7.833], [10.46, 5.913, 3.08], [10.347, 9.267, 10.17], [6.469, 6.739, 6.353]], "Zn": [[8.943, 5.461, 6.073], [5.617, 9.72, 4.809], [8.792, 8.365, 4.706]]}}, "structure_relaxed_by_dft": {"cubic_cell_side_angstrom": 10.692, "positions_angstrom": {"Ga": [[4.917, 2.435, 6.057], [5.032, 1.596, 3.439], [2.95, 5.293, 6.67], [8.649, 7.48, 1.239], [1.537, 1.007, 3.895], [3.118, 10.348, 1.954], [5.777, 4.397, 8.25], [2.814, 10.628, 6.808], [0.18, 4.672, 8.359], [8.016, 0.799, 4.288], [3.241, 6.857, 1.352], [6.137, 1.461, 8.969], [2.921, 2.815, 8.177], [10.232, 3.463, 4.327], [6.717, 2.246, 1.336], [7.738, 10.314, 0.369], [0.814, 3.805, 0.893], [0.881, 8.575, 2.344], [3.675, 2.421, 0.454], [6.13, 5.985, 10.634], [5.685, 8.561, 2.145], [8.353, 2.491, 7.126], [3.847, 6.883, 4.359]], "In": [[2.966, 4.02, 3.472], [8.646, 4.249, 10.198], [8.109, 10.166, 7.601]], "O": [[7.671, 6.789, 5.326], [2.603, 8.594, 1.492], [0.181, 8.215, 8.99], [3.22, 1.215, 3.146], [6.541, 4.145, 10.045], [2.326, 10.454, 8.528], [2.575, 5.495, 4.947], [1.066, 8.187, 6.532], [8.738, 9.528, 9.677], [9.259, 3.722, 8.279], [3.32, 1.685, 6.747], [7.561, 9.717, 4.281], [3.762, 5.849, 2.758], [2.936, 0.659, 0.343], [9.548, 1.826, 3.456], [4.96, 10.248, 2.232], [8.9, 3.527, 5.636], [5.982, 10.378, 8.262], [1.236, 10.423, 2.591], [0.471, 10.55, 10.272], [8.452, 2.879, 1.122], [9.24, 8.62, 6.865], [5.504, 0.85, 5.155], [6.965, 5.491, 7.341], [5.176, 7.163, 0.973], [5.304, 8.023, 3.846], [4.182, 9.425, 6.534], [8.508, 0.902, 6.083], [8.96, 0.304, 1.502], [6.349, 8.145, 7.2], [4.207, 4.018, 7.264], [1.279, 2.785, 4.293], [10.227, 8.456, 0.869], [1.703, 2.195, 9.454], [10.196, 6.19, 7.463], [10.65, 8.638, 4.133], [4.448, 2.408, 9.408], [2.701, 6.489, 10.366], [4.968, 5.928, 9.171], [6.892, 1.66, 3.084], [1.543, 10.475, 5.415], [10.387, 5.397, 4.627], [7.974, 6.231, 0.076], [0.265, 2.085, 1.14], [9.051, 6.751, 2.84], [1.676, 4.106, 7.534], [10.468, 4.4, 2.388], [0.021, 4.772, 10.232], [4.648, 3.229, 4.415], [2.785, 6.684, 7.787], [7.332, 8.766, 1.3], [4.917, 6.368, 5.868], [2.581, 8.301, 4.326], [8.042, 1.331, 8.653], [0.986, 6.69, 2.42], [4.332, 8.395, 9.054], [6.338, 2.695, 7.371], [6.457, 0.895, 0.072], [2.587, 3.704, 1.293], [5.002, 2.706, 1.687]], "Si": [[9.548, 1.755, 1.786], [1.828, 0.6, 9.798], [10.503, 7.793, 7.47], [3.612, 6.906, 9.117], [1.279, 8.826, 5.078], [5.12, 9.058, 7.81], [10.437, 5.9, 3.081], [10.303, 9.215, 10.104], [6.421, 6.689, 6.357]], "Zn": [[8.887, 5.428, 6.072], [5.589, 9.651, 4.814], [8.734, 8.263, 4.632]]}}, "run_times": ["melt and quench on the learned potential PET-MAD-S 1.6 (with VASP's single points, to correct its pressure), 6 runs (96 to 98 atoms): 1,970 to 3,401 s each on 16 vCPUs (AMD EPYC, Intel Xeon).", "r²SCAN+rVV10 relaxation in VASP, 6 runs (96 to 98 atoms): 657 to 4,514 s each on 16 vCPUs (AMD EPYC, Intel Xeon).", "r²SCAN response to a field in VASP, 4 runs (96 to 98 atoms): 941 to 2,400 s each on 16 vCPUs (AMD EPYC, Intel Xeon).", "r²SCAN+rVV10 force constants in VASP, 4 runs (96 to 98 atoms): 1,223 to 1,534 s each on 16 vCPUs (AMD EPYC, Intel Xeon).", "r²SCAN+rVV10 elastic constants in VASP, 6 runs (96 to 98 atoms): 1,931 to 4,830 s each on 16 vCPUs (AMD EPYC, Intel Xeon).", "HSE06 levels in VASP, 4 runs (96 to 98 atoms): 314 to 437 s each on 16 vCPUs (AMD EPYC).", "r²SCAN optical spectrum in VASP, 4 runs (96 to 98 atoms): 1,167 to 2,805 s each on 16 vCPUs (AMD EPYC, Intel Xeon)."]}